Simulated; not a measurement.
{"formula": "Ca3PdGa3", "space_group": "C2/m", "property": "plasma frequency and Fermi velocity", "method": {"name": "r²SCAN", "program": "The DFT code and BoltzTraP2 26.3.1", "known_error": "In our tests on 28 metals, its plasma frequencies missed the measured ones by 13% in the median and were mostly too high, most of all in the magnets Fe and FeSn, at 1.7 and 2.6 times the measured."}, "notes": ["BoltzTraP2 interpolated the bands from 1564 irreducible k-points. The sums over the Fermi surface are at 300 K, without spin–orbit coupling. The plasma frequency is Drude's, unscreened. All electrons are taken to have one mean free path λ, which isn't calculated. Correlations that make electrons heavier are left out."], "structure": {"cell": {"a": 10.765, "b": 4.503, "c": 14.64, "beta": 110.73}, "sites": [["Ca", "4i", 0.027, 0, 0.3819], ["Ca", "4i", 0.1053, 0, 0.9238], ["Ca", "4i", 0.2491, 0, 0.2311], ["Pd", "4i", 0.2562, 0, 0.5953], ["Ga", "4i", 0.3566, 0, 0.4577], ["Ga", "4i", 0.398, 0, 0.9217], ["Ga", "4i", 0.4478, 0, 0.7629]], "relaxed_in": "r²SCAN", "starting_structure": "a calculated one from the Alexandria database"}, "values": {"plasma_frequency_eV": 2.68, "rms_fermi_velocity_1e5_m_per_s": 3.52, "resistivity_times_mean_free_path_1e-16_ohm_m2": 26.4, "lowest_plasma_frequency_eV": 1.93, "highest_plasma_frequency_eV": 3.43, "resistivity_times_mean_free_path_along_best_axis_1e-16_ohm_m2": 17.2, "resistivity_times_mean_free_path_along_worst_axis_1e-16_ohm_m2": 44.2}, "ground_state": {"method": "r²SCAN", "program": "dft", "energy_above_hull_meV_per_atom": 31, "magnetic_order": "none"}, "notes_on_the_results": {"notes": ["The plasma frequency is 3.43 eV along b, 2.45 at 8° from the normal to the ab plane and 1.93 at 8° from a, with a root mean square of 2.68. On their own k-mesh, these sums have 0.52 states per eV and atom at the Fermi level.", "The resistivity times λ is 17.2 × 10⁻¹⁶ Ω m² along b, 30.2 at 8° from the normal to the ab plane and 44.2 at 8° from a, with a harmonic mean of 26.4."]}, "run_times": {"this_property": ["r²SCAN single point with band energies, 7 runs (14 atoms, 144 k-points): from 18 s (bands at 69 k-points) to 96 s (bands at 1,564 k-points) on 16 vCPUs (AMD EPYC), summing to 5.2 min.", "BoltzTraP2, band interpolation and Boltzmann transport, 4 runs (14 atoms, 9 bands): from 3 s (69 irreducible k-points) to 12 s (1,564 irreducible k-points) on 4 vCPUs (AMD EPYC), summing to 23 s.", "Together these used 85 vCPU-minutes."]}}